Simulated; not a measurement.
{"formula": "V2NiP3", "space_group": "C2/m", "property": "electric field gradients and quadrupole couplings", "method": {"name": "r²SCAN", "program": "our DFT code", "known_error": "In our tests on 74 crystals, none a known magnet or with a U, 83 quadrupole couplings lay typically 10% from the measured ones, but small ones can be far off, and in four salts with nearly degenerate d orbitals Fe's Mössbauer splittings were mostly 1.6 to 3 times too large."}, "notes": ["The gradients are for atoms at rest. Vzz is the tensor's principal value of largest size. A coupling is the size of eQVzz/h, for the isotope's tabulated quadrupole moment Q (Stone, IAEA, INDC(NDS)-0833, 2021). A site's number counts its element's sites in the structure's order.", "The gradients are those of the magnetic state, whose order, uneven filling of the orbitals or slight distortion can give a site a gradient or an asymmetry that the structure's symmetry forbids. Where it makes a site's atoms differ, the largest is given. An NQR line leaves out the hyperfine field of that order, which would split it."], "caution": "Some of these results are doubtful; see the notes after them.", "values": {"sites": {"V1": {"Vzz_1e21_V_per_m2": -3.25, "asymmetry": 0.44, "Vzz_axis": "at 67° to its shortest bond (to P)", "isotope": "51V", "quadrupole_coupling_size_MHz": 4.08, "highest_NQR_line_MHz": 0.858}, "V2": {"Vzz_1e21_V_per_m2": 3.46, "asymmetry": 0.98, "isotope": "51V", "quadrupole_coupling_size_MHz": 4.34, "highest_NQR_line_MHz": 0.834}, "Ni1": {"Vzz_1e21_V_per_m2": -3.08, "asymmetry": 0.09, "isotope": "61Ni", "quadrupole_coupling_size_MHz": 12.1, "highest_NQR_line_MHz": 6.04}, "Ni2": {"Vzz_1e21_V_per_m2": -2.56, "asymmetry": 0.6, "isotope": "61Ni", "quadrupole_coupling_size_MHz": 10.0, "highest_NQR_line_MHz": 5.31}, "P1": {"Vzz_1e21_V_per_m2": -5.85, "asymmetry": 0.99}, "P2": {"Vzz_1e21_V_per_m2": -3.79, "asymmetry": 0.92}, "P3": {"Vzz_1e21_V_per_m2": -2.08, "asymmetry": 0.31}}}, "structure": {"cell": {"a": 12.294, "b": 3.271, "c": 8.173, "beta": 103.16}, "sites": [["V", "4i", 0.173, 0, 0.8657], ["V", "4i", 0.3204, 0, 0.6328], ["Ni", "2a", 0, 0, 0], ["Ni", "2d", 0, 0.5, 0.5], ["P", "4i", 0.027, 0, 0.3025], ["P", "4i", 0.3185, 0, 0.3461], ["P", "4i", 0.3693, 0, 0.9395]], "relaxed_in": "r²SCAN", "starting_structure": "a calculated one, made by putting other elements into a structure from the Materials Project or the Crystallography Open Database and relaxing it with the learned potential PET-OMat"}, "ground_state": {"method": "r²SCAN", "program": "our DFT code", "energy_above_hull_meV_per_atom": 45, "magnetic_order": "antiferromagnetic"}, "notes_on_the_results": {"notes": ["By Löwdin's projections, V1's d orbitals hold 4.04 electrons, and dxy + dx²−y² − (dxz + dyz)/2 − dz² is −0.09, with z along the axis of Vzz; V2's d orbitals hold 4.05 electrons, and dxy + dx²−y² − (dxz + dyz)/2 − dz² is +0.12, with z along the axis of Vzz. These counts move charge from anions to cations, so they compare only between sites with like neighbours, and to about 0.03 electron. A positive imbalance makes Vzz more positive, but uneven p orbitals, which aren't counted, often outweigh it.", "The gradient at Ni1 and Ni2 is less sure than the known error says. In our repeats of gradients over 0.3 × 10²¹ V/m² that passed our other checks, our DFT code's and VASP's sizes differed by over a quarter at 17 of 48 sites of Ni and 12 of 44 of Ir, against 4% of all others.", "At Ni1, Ni2, P1, P2 and P3, a coarser mesh of k-points may change the gradient by up to a quarter, or by 0.04 × 10²¹ V/m² where it is small.", "Where the asymmetry is near 1, Vzz's sign and axis say little.", "The remaining notes are on the crystal's structure and ground state.", "Only some starts reach its moments, and DFT often gives such a metal moments that the real one lacks, so this one's may not be real.", "In its magnetic order, a distortion shifts atoms by up to 0.01 Å, which is averaged out in the structure that is given."]}, "run_times": {"this_property": ["Our DFT code, r²SCAN single point with electric field gradients, 2 runs (24 atoms, spin-polarised): 5.3 min (320 k-points) and 9.6 min (672 k-points) on 16 vCPUs (AMD EPYC).", "Our DFT code, r²SCAN single point (24 atoms, 320 k-points, spin-polarised): 6.2 min on 16 vCPUs (AMD EPYC).", "Together these used 5.6 vCPU-hours."]}}